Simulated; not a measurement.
{"what": "The passage of one Fe atom through monolayer 1H-NbS₂ with two S vacancies, one in each face and as close as they can be.", "series": ["Metals through monolayer 1H-NbS₂ with two S vacancies, one in each face and as close as they can be (the metal changes)", "Fe through openings in monolayer 1H-NbS₂ (the opening changes)", "Fe through sheets with two chalcogen vacancies, one in each face and as close as they can be (the sheet changes)"], "method": "Plane-wave PAW DFT in our DFT code, with a smooth cutoff about 510 eV, Gaussian smearing of 0.1 eV, a dipole correction and a search for lower electronic states at each minimum and top. Structures, and every value that names no other method, are from rev-vdW-DF2 on a shifted 2×2 k-mesh, at its own lattice constant. The values of r²SCAN+rVV10, RPBE are single points at those structures, and not their own minima or saddles. RPBE has no dispersion. In our tests r²SCAN+rVV10 made cells of this sheet magnetic with no guest, which is probably false and makes that method's values noisy. Each value under energies includes the change that rev-vdW-DF2 gave on a shifted 4×4 k-mesh. The periodic cell is neutral, with one guest, and the sheet free-standing, with no substrate, metal film or field. Energies are static, with no zero-point or thermal terms, and with collinear spin and no spin–orbit coupling.", "search": "The learned potential PET-MAD-S 1.6 proposed the structures: it dropped the atom on up to ten spots of each face (or of one, where they're alike) and put it at 16 random places in the sheet, all within 2.5 Å of the defect's middle, and relaxed 14 ways through, of which 1 had its minima relaxed in DFT. The minima and tops given here were then relaxed in rev-vdW-DF2, with every atom free and the cell fixed, the tops by a climbing elastic band. The atom was also dropped into the widest channel, and straight over the potential's best landing, in rev-vdW-DF2 itself. The path is the lowest over all those hops, which may be joined through copies by symmetry. Hops that looked far lower than the highest weren't climbed. No path was tried on which the atom stays behind in place of one of the sheet's, so a lower route may exist.", "lab_check": "The barriers are unchecked, as we found no measured one for a metal's passage through a known opening. Against related measurements, mostly on supported sheets or bulk crystals, r²SCAN+rVV10 missed two of our marks. Taking a top under the free atom's energy plus 0.3 eV as passable, it gave 4 of 5 reported outcomes (3 of them inferred with DFT's help), but not the only one that was blocked, Au at bilayer silica. For K on graphene it gave a binding 46% (0.46 eV) stronger, and a height just over 7% lower, than those on graphite, against marks of 25% and 7%. It met our marks on 6 bond lengths in graphene's holes (1.2% off on average; 4 are EXAFS fits of N-doped carbon powders) and on adatoms' sites and magnetism (5 of 6 right, but not Co's site).", "known_errors": "The search can miss a lower path or minimum. A second one, with other random starts and twice the effort, moved 5 of 58 random cases' barriers by over 0.1 eV: one down by 0.4 eV (53%), and four up by 8 to 14%. Another learned potential led DFT to a barrier over 0.1 eV lower in 2 of 27 (by 4 to 5%), and to such a deeper minimum in 1 of 28 (by 7% of its binding). Cells about twice as large moved 10 barriers by 0.05 eV on average (1.5% of their mean, but 45% of the smallest), and their binding energies by up to 7%, though the cases that depend most on the k-mesh weren't among them. In 4 cases VASP, on the same structures, differed by up to 0.02 eV in the barrier (at most 8%) and up to 0.13 eV in the binding energy (29% of that one).", "definitions": "A minimum counts if the guest has pulled none of the sheet's atoms from its place and lies within 3.3 Å of the defect's axis, or else only where no other was found. A landing is the lowest such one that an atom dropped from that side relaxed into, which can lie within the sheet, or at which the proposed paths stopped at over 2.1 Å from the middle on that side, if the way from there has the same top. A barrier is the path's top over that landing, so it leaves out the energy to get away again afterwards. The binding energy is the free atom's and the empty sheet's, less that of the deepest minimum that counts, which needn't lie on the path. A height is over the sheet's middle plane, as that lies about the atom. The solid metal is bcc Fe.", "empty_sheet": {"cell": "Nb16S30", "unstrained_lattice_constant_A": 3.332, "faces_are_alike": true, "widest_straight_channel_radius_to_the_nuclei_A": 1.89, "cell_moment_muB": {"rev-vdW-DF2": 0.0, "r²SCAN+rVV10": 1.86, "RPBE": 0.6}, "work_function_of_the_upper_face_eV": 6.1, "about": "This is the lowest form that was found from starts near the plain cut. One whose atoms have hopped to other sites could be lower.", "largest_move_as_the_opening_relaxed_A": 0.08}, "free_atom_moment_muB": {"rev-vdW-DF2": 4.0, "r²SCAN+rVV10": 4.0, "RPBE": 4.0}, "outcome": "In rev-vdW-DF2 the cell's moment is 0 μB at the upper landing and 1 at the top, so the barrier assumes that the spin changes freely on the way.", "energies": {"barrier_from_above_eV": {"rev-vdW-DF2": 1.64, "r²SCAN+rVV10": 1.54, "RPBE": 1.74}, "binding_energy_eV": {"rev-vdW-DF2": 4.7, "r²SCAN+rVV10": 3.87, "RPBE": 3.68}, "top_over_the_free_atom_eV": {"rev-vdW-DF2": -3.06, "r²SCAN+rVV10": -2.33, "RPBE": -1.95}, "deepest_minimum_over_the_solid_metal_eV": {"rev-vdW-DF2": 0.34}, "top_over_the_solid_metal_eV": {"rev-vdW-DF2": 1.97}, "deepest_minimum_over_an_adatom_on_the_perfect_sheet_eV": {"rev-vdW-DF2": 0.01, "r²SCAN+rVV10": 0.44, "RPBE": 0.24}, "top_over_an_adatom_on_the_perfect_sheet_eV": {"rev-vdW-DF2": 1.65, "r²SCAN+rVV10": 1.98, "RPBE": 1.98}}, "agreement": {"barrier_from_above": "The 3 functionals span 0.20 eV (12% of rev-vdW-DF2's value), and agree on the sign.", "binding_energy": "The 3 functionals span 1.02 eV (22% of rev-vdW-DF2's value), and agree on the sign.", "top_over_the_free_atom": "The 3 functionals span 1.11 eV (36% of rev-vdW-DF2's value), and agree on the sign."}, "rates": {"about": "log₁₀ of the passages a second of an atom at the upper landing, by Arrhenius's law with an assumed, and not calculated, attempt frequency of 10¹³ per second. It leaves out getting away on the far side, and the atom's leaving by easier ways.", "at_100_C": {"rev-vdW-DF2": -9.1, "r²SCAN+rVV10": -7.8, "RPBE": -10.5, "spread_in_decades": 2.7}, "at_400_C": {"rev-vdW-DF2": 0.7, "r²SCAN+rVV10": 1.5, "RPBE": 0.0, "spread_in_decades": 1.5}}, "landing_from_above": {"height_A": 1.11, "nearest_neighbours_A": {"Nb": [2.31, 2.31, 2.31]}, "guest_hirshfeld_moment_muB": 0.0, "guest_bader_charge_e": -0.44, "largest_move_of_a_sheet_atom_A": 0.13, "cell_moment_muB": {"rev-vdW-DF2": 0.0, "r²SCAN+rVV10": 0.02, "RPBE": 0.08}, "work_function_of_the_upper_face_eV": 6.0}, "top_of_the_path": {"height_A": 0.2, "nearest_neighbours_A": {"Nb": [2.26, 2.26, 2.28]}, "guest_hirshfeld_moment_muB": 1.11, "guest_bader_charge_e": -0.45, "largest_move_of_a_sheet_atom_A": 0.41, "cell_moment_muB": {"rev-vdW-DF2": 1.45, "r²SCAN+rVV10": 2.75, "RPBE": 2.03}, "work_function_of_the_upper_face_eV": 6.09, "energy_of_bending_the_sheet_alone_eV": 0.52}, "path": {"about": "From above to below, in rev-vdW-DF2, without the finer mesh. Energies count from the landing from above, and the images' include the smearing's entropy.", "steps": [{"minimum_eV": 0.0, "height_A": 1.11, "nearest_neighbours_A": {"Nb": [2.31, 2.31, 2.31]}}, {"hop": "climbed", "top_eV": 1.61, "images_height_A": [1.11, 0.93, 0.64, 0.2, 0.0, -0.21, -0.58, -0.99, -1.11], "images_eV": [0.0, 0.11, 0.69, 1.61, 1.58, 1.61, 0.86, 0.05, 0.0], "images_cell_moment_muB": [0.0, 0.0, 0.5, 1.4, 1.8, 1.4, 0.9, 0.0, 0.0]}, {"minimum_eV": 0.0, "height_A": -1.11, "nearest_neighbours_A": {"Nb": [2.31, 2.31, 2.31]}}], "crosses_this_far_from_the_axis_A": 0.0}, "structures": {"about": "Cartesian positions in Å, from rev-vdW-DF2, of the guest and of 24 of the sheet's atoms about its way.", "cell": [[13.329, 0.0, 0.0], [-6.664, 11.543, 0.0], [0.0, 0.0, 17.0]], "empty": ["Nb -1.64 0.95 0.00", "Nb -3.34 3.89 0.00", "S -1.66 2.81 1.55", "S -1.66 2.81 -1.55", "Nb 1.71 -4.84 0.00", "Nb 0.00 -1.89 0.00", "S 1.60 -2.84 1.55", "S 1.60 -2.84 -1.55", "Nb 1.64 0.94 0.00", "S 3.26 0.03 1.55", "S 3.26 0.03 -1.55", "Nb -0.01 3.82 0.00", "S 1.65 2.81 1.55", "S 1.65 2.81 -1.55", "Nb 3.32 -1.92 0.00", "Nb 5.05 0.94 0.00", "Nb 3.34 3.89 0.00", "Nb -5.04 0.94 0.00", "S -3.26 0.03 1.55", "S -3.26 0.03 -1.55", "Nb -1.69 -4.84 0.00", "Nb -3.31 -1.91 0.00", "S -1.61 -2.84 1.55", "S -1.61 -2.84 -1.55"], "landing_from_above": ["Fe 0.00 0.00 1.10", "Nb -1.75 1.01 -0.02", "Nb -3.35 3.90 -0.01", "S -1.67 2.86 1.57", "S -1.63 2.88 -1.57", "Nb 1.72 -4.86 -0.01", "Nb 0.00 -2.02 -0.02", "S 1.64 -2.87 1.57", "S 1.68 -2.85 -1.57", "Nb 1.75 1.01 -0.02", "S 3.31 0.01 1.57", "S 3.31 -0.03 -1.57", "Nb 0.00 3.87 0.02", "S 1.66 2.86 1.57", "S 1.62 2.88 -1.57", "Nb 3.36 -1.94 0.01", "Nb 5.07 0.94 -0.01", "Nb 3.35 3.90 -0.01", "Nb -5.06 0.95 -0.01", "S -3.31 0.01 1.57", "S -3.31 -0.03 -1.57", "Nb -1.70 -4.85 -0.01", "Nb -3.35 -1.93 0.02", "S -1.64 -2.87 1.57", "S -1.69 -2.85 -1.57"], "top_of_the_path": ["Fe -0.04 0.00 0.20", "Nb -2.00 1.16 0.00", "Nb -3.36 3.89 -0.01", "S -1.68 2.93 1.62", "S -1.67 2.93 -1.62", "Nb 1.70 -4.84 0.00", "Nb 0.02 -2.25 0.01", "S 1.71 -2.91 1.62", "S 1.70 -2.89 -1.61", "Nb 1.93 1.10 -0.01", "S 3.36 -0.02 1.60", "S 3.35 -0.03 -1.61", "Nb -0.02 3.87 0.00", "S 1.66 2.91 1.60", "S 1.65 2.91 -1.60", "Nb 3.37 -1.95 0.01", "Nb 5.04 0.95 -0.01", "Nb 3.34 3.87 -0.01", "Nb -5.05 0.96 -0.01", "S -3.37 0.00 1.62", "S -3.36 -0.02 -1.62", "Nb -1.68 -4.83 0.00", "Nb -3.35 -1.92 0.01", "S -1.69 -2.90 1.61", "S -1.69 -2.88 -1.60"]}, "run_times": ["relaxation with rev-vdW-DF2 in our DFT code (3 atoms): 11 s on 8 vCPUs (AMD EPYC).", "starting structures, relaxed by the learned potential PET-MAD-S 1.6 (46 atoms): 42 s on 4 vCPUs (AMD EPYC).", "rev-vdW-DF2 relaxations in our DFT code, with searches for lower electronic states, 22 runs (46 to 47 atoms): 75 to 1,099 s each on 16 vCPUs (AMD EPYC, AMD EPYC 9755, Intel Xeon).", "a search for resting places and paths, by the learned potential PET-MAD-S 1.6 (47 atoms): 643 s on 8 vCPUs (AMD EPYC).", "rev-vdW-DF2 climbing elastic band in our DFT code, with a search for lower electronic states at its top, 4 runs (47 atoms): 322 to 8,991 s each on 16 vCPUs (AMD EPYC, Intel Xeon).", "single points in our DFT code, with searches for lower electronic states, by rev-vdW-DF2, r²SCAN+rVV10, RPBE, 4 runs (1 to 47 atoms): 550 to 4,238 s each on 16 vCPUs (AMD EPYC, Intel Xeon).", "single points in our DFT code, with searches for lower electronic states, by rev-vdW-DF2 (46 atoms): 220 s on 16 vCPUs (AMD EPYC).", "rev-vdW-DF2 relaxation of the solid metal in our DFT code (1 atoms): 16 s on 8 vCPUs (Intel Xeon)."]}